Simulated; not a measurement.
{"formula": "Ta5NbMo6", "space_group": "Immm", "property": "electric field gradients and quadrupole couplings", "method": {"name": "r²SCAN", "program": "dft", "known_error": "In our tests on 74 crystals, 83 quadrupole couplings of various elements lay typically 10% from the measured ones, and within 25% four times in five, though small ones can be far off."}, "notes": ["Spin–orbit coupling is left out, which can move the gradients at and beside Ta. In our tests it moved some heavy elements' by next to nothing, and Bi's in Bi₂Se₃ by over half."], "caution": "Some of these results are doubtful; see the notes after them.", "values": {"sites": null}, "structure": {"cell": {"a": 4.548, "b": 6.432, "c": 13.644}, "sites": [["Ta", "2a", 0, 0, 0], ["Ta", "4i", 0, 0, 0.3325], ["Ta", "4j", 0.5, 0, 0.1665], ["Nb", "2d", 0.5, 0, 0.5], ["Mo", "4h", 0, 0.2496, 0.5], ["Mo", "8l", 0, 0.2502, 0.1665]], "relaxed_in": "r²SCAN", "starting_structure": "a calculated one from the Alexandria database"}, "ground_state": {"method": "r²SCAN", "program": "dft", "energy_above_hull_meV_per_atom": 0, "magnetic_order": "none"}, "notes_on_the_results": {"notes": ["The gradients are for atoms at rest. Vzz is the tensor's principal value of largest size, in 10²¹ V/m², and η its asymmetry. C_Q is the size of eQVzz/h, for ⁹³Nb, which has spin 9/2 and Q = −320 mb (Stone, IAEA, INDC(NDS)-0833, 2021). A site's number counts its element's sites in the structure's order. None is given as a value, since a gradient at Nb didn't settle.", "The gradient at Nb didn't settle, since its Vzz of about +0.17 changes by 0.06 on a coarser mesh of k-points.", "Vzz at other sites: Ta1 +1.11, Ta2 −0.62, Ta3 −0.41, Mo1 −0.93, Mo2 +0.83. Vzz at Ta3 is unsure, since it changes much with the k-points.", "At another element's site that isn't called unsure, a coarser mesh of k-points may change the gradient by up to a quarter, or by 0.04 × 10²¹ V/m² where it is small."]}, "run_times": {"this_property": ["r²SCAN single point with electric field gradients, 2 runs (12 atoms): 12 s (480 k-points) and 16 s (960 k-points) on 16 vCPUs (AMD EPYC)."]}}